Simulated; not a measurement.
{"formula": "KNaTl2Cl4", "space_group": "P2/m", "property": "band gap", "method": {"name": "HSE06, without phonons or spin–orbit coupling, but for the values that name the coupling", "program": "dft", "known_error": "In our tests on ten halides of Tl or Pb, HSE06 without spin–orbit coupling missed the measured gap by 0.3 eV on average, either way."}, "notes": ["The change that spin–orbit coupling makes to the gap is from HSE06 made self-consistent with it.", "In our tests on five halides of Tl or Pb, HSE06's gap with the coupling was 0.4 to 1.0 eV narrower than the measured one.", "Coordinates of k are in the reciprocal axes of the conventional cell."], "values": {"band_gap_eV": 3.99, "gap_type": "indirect", "valence_top_at": "zone-boundary point k = (0, 0, 0.5)", "conduction_bottom_at": "zone-boundary point k = (0.5, 0.5, −0.5)", "least_direct_gap_eV": 4.37, "least_direct_gap_at": "zone-boundary point k = (0, 0, 0.5)", "band_gap_with_spin_orbit_eV": 3.79, "least_direct_gap_with_spin_orbit_eV": 4.16}, "structure": {"cell": {"a": 7.424, "b": 4.278, "c": 7.708, "beta": 108.59}, "sites": [["K", "1a", 0, 0, 0], ["Na", "1e", 0.5, 0.5, 0], ["Tl", "1f", 0, 0.5, 0.5], ["Tl", "1g", 0.5, 0, 0.5], ["Cl", "2m", 0.2721, 0, 0.7788], ["Cl", "2n", 0.2577, 0.5, 0.2278]], "relaxed_in": "r²SCAN+rVV10", "starting_structure": "a calculated one from the Alexandria database"}, "ground_state": {"method": "r²SCAN+rVV10", "program": "dft", "energy_above_hull_meV_per_atom": 41, "band_gap_eV": 3.37, "band_gap_with_spin_orbit_eV": 3.17, "magnetic_order": "none"}, "run_times": {"this_property": ["HSE06 single point with band energies (8 atoms, 45 k-points, bands at 9 k-points): 10 s on 16 vCPUs (Intel Xeon).", "HSE06 single point (8 atoms, 16 k-points): 23 s on 16 vCPUs (Intel Xeon).", "HSE06+SOC single point (8 atoms, 16 k-points): 22 s on 16 vCPUs (AMD EPYC).", "Together these used 15 vCPU-minutes."]}}